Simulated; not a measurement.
{"formula": "C3H9Cl2CuNO2", "space_group": "P2_1/c", "property": "refractive index and optical absorption", "method": {"name": "r²SCAN+rVV10 by independent particles, moved to HSE06's gap, without excitons, local fields, phonons or spin–orbit coupling", "program": "dft", "known_error": "We have no test on magnets, and in our tests on 54 other crystals with direct gaps over 1.2 eV, it missed the refractive index measured below the gap by 3% on average."}, "notes": ["The onsets share the error of HSE06's gap. In our tests on nine magnetic oxides of copper, HSE06's gap was always wider than the measured one, by 1.4 eV on average.", "The remaining notes are on the crystal's structure and ground state.", "r²SCAN binds monovalent Cu in oxides too weakly against divalent Cu and the metal, by about 0.1 eV for each Cu atom in our test against measurement. So it makes Cu₂O unstable against CuO and Cu, though the real one is stable. r²SCAN binds monovalent Cu in halides too weakly against divalent Cu and the metal, by 0.3 to 0.5 eV for each Cu atom in our tests against measurement. So it makes the real CuCl, CuBr and CuI unstable, and halides with less Cu too stable.", "Without a U, the gap in r²SCAN+rVV10 of a compound with moments on an open d shell can be several times too narrow.", "r²SCAN+rVV10 can choose the wrong magnetic order, or give one to a crystal that really has none."], "caution": "Some of these results are doubtful; see the notes after them.", "structure": {"cell": {"a": 9.053, "b": 12.32, "c": 6.827, "beta": 98.66}, "sites": [["N", "4e", 0.1535, 0.054, 0.0927], ["H", "4e", -0.0057, 0.1085, 0.2629], ["H", "4e", 0.0403, 0.1853, 0.9488], ["H", "4e", 0.1136, 0.002, 0.371], ["H", "4e", 0.1592, 0.1125, 0.8072], ["H", "4e", 0.1833, 0.1364, 0.3634], ["H", "4e", 0.2246, 0.5981, 0.68], ["H", "4e", 0.2387, 0.1997, 0.0017], ["H", "4e", 0.4798, 0.5199, 0.2398], ["H", "4e", 0.4744, 0.1157, 0.3895], ["Cu", "4e", 0.3733, 0.6929, 0.3544], ["C", "4e", 0.1079, 0.0764, 0.2839], ["C", "4e", 0.147, 0.1434, 0.9532], ["C", "4e", 0.2209, 0.5377, 0.5623], ["O", "4e", 0.2765, 0.556, 0.4073], ["O", "4e", 0.4823, 0.0941, 0.2528], ["Cl", "4e", 0.2137, 0.7045, -0.0037], ["Cl", "4e", 0.4675, 0.1667, 0.688]], "relaxed_in": "r²SCAN+rVV10", "starting_structure": "a measured one from the Crystallography Open Database"}, "values": {"refractive_index_at_long_wavelengths": 1.64, "electronic_permittivity": 2.68, "refractive_index_at_589_nm": 1.66, "refractive_index_at_589_nm_by_polarisation": {"at 47° from a": 1.57, "at 38° from c": 1.71, "along b": 1.71}, "birefringence_at_long_wavelengths": 0.125, "birefringence_at_589_nm": 0.139, "abbe_number": 37, "onset_of_direct_absorption_at_1_per_μm_eV": 3.67, "onset_above_band_gap_eV": 0.26, "onset_of_direct_absorption_at_10_per_μm_eV": 4.47, "direct_absorption_at_589_nm_per_μm": 0, "efficiency_of_an_ideal_solar_cell_0.5_μm_thick_by_direct_absorption_percent": 0.7}, "ground_state": {"method": "r²SCAN+rVV10", "program": "dft", "energy_above_hull_meV_per_atom": 152, "magnetic_order": "ferromagnetic", "kind_of_order_is_decided_in_this_method": false}, "notes_on_the_results": {"notes": ["Every transition is moved up by 2.10 eV, which makes the least direct gap 3.45 eV, as in HSE06. The band gap in HSE06 is 3.41 eV, and without a phonon or the flip of a spin nothing is absorbed between the two.", "The transition across r²SCAN+rVV10's least direct gap, at Γ, is forbidden or nearly so: its Kane energy 2|p|²/m is under 0.01 eV. The first transition at that point whose mean Kane energy is 1 eV or more lies 2.81 eV higher.", "Some polarisation reaches 1 per μm at 3.49 eV, and each has done so by 3.95 eV. But they don't all reach it at once until 4.46 eV.", "Up to 10 eV, the mean ε₂, smoothed by 0.1 eV, has 5 peaks, of which the lowest in energy and the most prominent are 0.57 at 4.8 eV, 0.70 at 5.5 eV, 1.2 at 6.2 eV and 2.5 at 7.5 eV.", "The shift exceeds the gap that it corrects, so the strength of the absorption near the edge is uncertain. Where that absorption is strong, the index is uncertain too, even at long wavelengths. In a magnet one shift for all transitions is crude, and those within an ion's own shell, which colour many such crystals, are missing. Local fields would lower the index and the absorption most for light polarised perpendicular to its chains.", "The remaining notes are on the crystal's structure and ground state.", "Its volume ends 6% smaller than in the measured structure from which it began. The calculation leaves out thermal and zero-point expansion.", "The magnetic order is undecided, since the lowest states are too close to rank with confidence."]}, "run_times": {"this_property": ["HSE06 single point with band energies (72 atoms, 12 k-points, bands at 6 k-points, spin-polarised): 84 s on 32 vCPUs (AMD EPYC).", "r²SCAN+rVV10 single point with independent-particle optics (72 atoms, 60 k-points, 30-point k-mesh for the optics, 323 bands, k·p interpolation between the k-points, spin-polarised): 2.4 min on 16 vCPUs (AMD EPYC).", "r²SCAN+rVV10 single point with independent-particle optics (72 atoms, 60 k-points, 1 k-point for the optics, 87 empty bands, spin-polarised): 2.8 min on 16 vCPUs (AMD EPYC).", "Together these used 2.1 vCPU-hours."]}}